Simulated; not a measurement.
{"formula": "Ba2ZnBi2", "space_group": "Ibam", "property": "refractive index and optical absorption", "method": {"name": "r²SCAN+rVV10 by independent particles, moved to HSE06's gap, without excitons, local fields, phonons or spin–orbit coupling", "program": "dft", "known_error": "In our test on PbTe, whose gap spin–orbit coupling nearly closes, this method falsely made it a solar cell of 28% efficiency."}, "notes": ["If p, d or f levels of Bi form a band edge, spin–orbit coupling mixes them, which can brighten a weak or forbidden transition, though not one that parity forbids, and can shrink the spread between polarisations.", "The onsets share the error of HSE06's gap. In our tests on 56 compounds of Tl, Pb or Bi, HSE06 without spin–orbit coupling missed the measured gap by 0.5 eV on average, and was usually too wide.", "Coordinates of k are in the reciprocal axes of the conventional cell.", "The remaining notes are on the crystal's structure and ground state.", "Without spin–orbit coupling, the gap in r²SCAN+rVV10 of a compound of Pb, Bi or Po can be far wider than the real one, as it is in PbTe and Bi₂Te₃.", "With spin–orbit coupling a gap in r²SCAN+rVV10 is usually too narrow, so it needn't be nearer the real one than the gap without."], "caution": "Some of these results are doubtful; see the notes after them.", "structure": {"cell": {"a": 7.298, "b": 14.372, "c": 7.096}, "sites": [["Ba", "8j", 0.2071, 0.3647, 0], ["Zn", "4a", 0, 0, 0.25], ["Bi", "8j", 0.2088, 0.1129, 0]], "relaxed_in": "r²SCAN+rVV10", "starting_structure": "a measured one from the Crystallography Open Database"}, "values": {"refractive_index_at_long_wavelengths": 3.49, "electronic_permittivity": 12.2, "refractive_index_at_589_nm": 4.04, "refractive_index_at_589_nm_by_polarisation": {"along a": 4.29, "along b": 4.13, "along c": 3.7}, "birefringence_at_long_wavelengths": 0.274, "birefringence_at_589_nm": 0.599, "abbe_number": null, "onset_of_direct_absorption_at_1_per_μm_eV": 0.94, "onset_above_band_gap_eV": 0.39, "onset_of_direct_absorption_at_10_per_μm_eV": 1.6, "direct_absorption_at_589_nm_per_μm": 31, "efficiency_of_an_ideal_solar_cell_0.5_μm_thick_by_direct_absorption_percent": 12.8}, "ground_state": {"method": "r²SCAN+rVV10", "program": "dft", "energy_above_hull_meV_per_atom": 0, "magnetic_order": "none"}, "notes_on_the_results": {"notes": ["Spin–orbit coupling takes much of HSE06's gap, so this spectrum, which lacks it, may be far from the real one.", "Every transition is moved up by 0.23 eV, which makes the least direct gap 0.82 eV, as in HSE06. The band gap in HSE06 is 0.55 eV, and without phonons nothing is absorbed between the two.", "The transition across r²SCAN+rVV10's least direct gap, at the zone-boundary point k = (0, 1, 0), is weak: its Kane energy 2|p|²/m is 0.48 eV, as a mean over polarisations (0.00 along a, 0.00 along b and 1.4 along c). That is summed over the 2 transitions within about 0.03 eV of the lowest. The first transition at that point whose mean Kane energy is 1 eV or more lies 0.74 eV higher.", "Some polarisation reaches 1 per μm at 0.86 eV, and at 1.10 eV all of them do, a spread of 0.24 eV. By axis, it is first reached at 1.10 eV along a, 0.94 eV along b and 0.86 eV along c.", "Up to 8 eV, the mean ε₂, smoothed, has a peak of 15 at 2.9 eV.", "Light of 589 nm lies above the direct gap, so the index there is the real part of a complex one, which we haven't tested and which can change fast with the wavelength. The mean index doesn't rise from 656 nm to 486, where it is 4.26 and 3.73, so it has no Abbe number.", "Sunlight (AM1.5G) offers 64.8 mA/cm² above the band gap of 0.55 eV, of which a film 500 nm thick on a mirror, with no reflection at its front, absorbs 49.5. With only the radiative loss of a perfect absorber with that gap, a film's efficiency would be 12.8%.", "Spin–orbit coupling, which is left out, leaves little or no band gap, and may move the onsets too. A solar cell's efficiency could be far from this one."]}, "run_times": {"this_property": ["HSE06 single point with band energies (10 atoms, 48 k-points, bands at 2 k-points): 2.1 min on 16 vCPUs (Intel Xeon).", "r²SCAN+rVV10 single point with independent-particle optics, 2 runs (10 atoms, 96 k-points): 35 s (1 k-point for the optics, 38 empty bands) and 8.4 min (83 empty bands) on 4 vCPUs (AMD EPYC).", "Together these used 70 vCPU-minutes."]}}